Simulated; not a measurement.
{"formula": "C8H6Cl2O4", "space_group": "Pnma", "property": "point defect", "of": {"defect": "S on O's site", "site": ["O", "8d", 0.099, 0.0971, 0.1185]}, "method": {"name": "HSE06 supercell at one k-point, with the atoms held where r²SCAN+rVV10 left them after a search in PBEsol, and corrected for its size", "program": "VASP 6.6.1, with our DFT code for the band gap and the permittivities, and pydefect 0.10.1 for the correction"}, "notes": ["Charges from +2 to −2 were calculated, in a supercell of 160 atoms whose images lie 10.8 Å apart. There, at one mean-value k-point, away from Γ, VASP relaxed 17 defect structures with PBEsol, and then, with r²SCAN+rVV10, the best at each charge that the defect held. A relaxation stops, often at its first step in the second functional, once it is predicted to gain under 4 meV more in the first or 8 meV in the second, and that gain is counted. One that runs out of steps may have up to 50 meV left. The size correction (after Kumagai and Oba) uses a static permittivity of 3.5 to 4.0 by axis. Of three sites it is on the one that is lowest at a charge of 0, by 0.83 and 0.90 eV in PBEsol. Its other charges were started only there, and on another site its levels may differ.", "VASP then ran HSE06 on one of the defect's structures and on the perfect cell, with the atoms held. Those are the states that were stable in r²SCAN or might become so, and the hybrid hasn't tested any other charge. The valence-band top is the perfect cell's highest level, moved by r²SCAN's step from its k-point to the true top, and the gap of 1.9 eV is HSE06's by our DFT code.", "An electron that might trap itself beside it wasn't sought. Only the nearest neighbours are listed, so longer bonds may be left out."], "caution": "The crystal's structure or ground state is in some doubt; see the notes after the results.", "values": {"host_band_gap_eV": 1.91, "stable_charges": [0], "transition_levels": []}, "structure": {"cell": {"a": 9.891, "b": 15.994, "c": 5.403}, "sites": [["C", "4c", 0.1103, 0.25, 0.1661], ["C", "4c", 0.2841, 0.25, 0.7395], ["C", "8d", 0.0112, 0.59, 0.7069], ["C", "8d", 0.1429, 0.1701, 0.036], ["C", "8d", 0.2312, 0.1719, 0.8436], ["H", "8d", 0.0261, 0.0997, 0.48], ["H", "8d", 0.0478, 0.5265, 0.7313], ["H", "8d", 0.0904, 0.6346, 0.7514], ["O", "4c", 0.0667, 0.25, 0.3763], ["O", "4c", 0.3648, 0.25, 0.567], ["O", "8d", 0.099, 0.0971, 0.1185], ["Cl", "8d", 0.2163, 0.5804, 0.2094]], "relaxed_in": "r²SCAN+rVV10", "starting_structure": "a measured one from the Crystallography Open Database"}, "ground_state": {"method": "r²SCAN+rVV10", "program": "our DFT code", "energy_above_hull_meV_per_atom": 367, "magnetic_order": "none"}, "notes_on_the_results": {"notes": ["The defect is neutral at every Fermi level, with no level found in the gap. No positive state was found to be stable in the gap. No negative state was found to be stable in the gap.", "Counting from the valence-band top, the study from r²SCAN+rVV10's energies, in the same gap, has no level in the gap.", "At a charge of 0, it has 2 C at 1.71 to 1.78 Å, where O had 2 C at 1.32 to 1.45 Å, and lies 0.3 Å off the site.", "The remaining notes are on the crystal's structure and ground state.", "Its volume ends 6% smaller than in the measured structure from which it began. The calculation leaves out thermal and zero-point expansion.", "In our tests on crystals of molecules, so narrow a gap in r²SCAN+rVV10 was typically 25 to 40% narrower than HSE06's, which may itself be too narrow."], "on_the_method": {"known_error": "This sort of defect wasn't checked systematically, but donors' levels deeper than 0.1 eV were 0.3 eV from measured ones on average, and anion vacancies' 0.5 eV."}}, "run_times": {"this_property": ["Our DFT code, r²SCAN single point, 2 runs (80 atoms): 6 s (12 k-points) and 40 s (48 k-points) on 16 vCPUs.", "Our DFT code, r²SCAN single point with band energies, 4 runs (80 atoms): from 13 s (30 k-points, bands at 4 k-points) to 50 s (12 k-points, bands at 39 k-points) on 16 vCPUs, summing to 92 s.", "Our DFT code, HSE06 single point with band energies (80 atoms, 8 k-points, bands at 1 k-point): 2.1 min on 32 vCPUs (Intel Xeon).", "Our DFT code, r²SCAN DFPT Γ-point phonons, permittivity and Born charges with their ground state (80 atoms, 24 k-points, further k-points of its own for the field's response): 24 min on 16 vCPUs (Intel Xeon).", "pydefect, finite-size charge corrections, 12 runs: 2 to 4 s each on 4 vCPUs (Intel Xeon), summing to 30 s.", "Its runs, timed or not, include those on the perfect crystal, and the semilocal search for the defect's structures."]}}